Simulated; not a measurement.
{"series": "recombinative desorption, as the cover of the other sites changes (reaction: H* + H* → H₂(g); crystal: Si; face: (001)-2×1; a guest atom: with one P atom in the nearest like top site that isn't bonded to the site; at neighbouring atoms of two dimers in one row (Si–H and Si–H))", "what_changes": "the cover of the other sites", "about": "These values are gathered from the members' own records, and the series may have further members that aren't given here. A pair of members is compared in the methods that have both. The methods disagree on it if two put it in opposite orders, each by more than any stated margin, and it's otherwise too close to tell if one is within that margin. Signs are counted likewise. A percentage is null where the mean size is within the margin. Agreement between methods doesn't show that they're right.", "quantities": [{"quantity": "the barrier from the lowest earlier minimum on the surface to the saddle, in eV", "methods_and_checks": ["Plane-wave PAW DFT on slabs in the DFT code, with no zero-point terms. A learned potential proposed the structures, r²SCAN+rVV10 converged them, and any other method is a single point on those. This sort of step missed our check against measurements. Against 6 measured barriers to the desorption of H₂ from Si, Ge and diamond, and of HCl and HBr from Ge, with zero-point terms added and the lowest of our mechanisms for each, r²SCAN+rVV10 was off by 0.33 eV on average (15% of their mean size), and too high in 4. On the same structures the error was 0.34 eV (15%) in HSE06-D3(BJ), 0.43 eV (19%) in rev-vdW-DF2, 0.49 eV (21%) in RPBE. Of 8 differences over 0.3 eV between those cases, r²SCAN+rVV10 had the right sign in 8, and was off by 0.63 eV (39%) on average. Most of the references rest on desorption peaks with an assumed prefactor, and are uncertain by about 15%. The largest misses, on diamond, are each for one mechanism. RPBE has no dispersion term, so can put a state that dispersion binds, as it does a large adsorbed molecule, far too high. The methods' agreement is therefore also counted without it."], "members": [{"member": "H", "r²SCAN+rVV10": 2.34, "HSE06-D3(BJ)": 2.32, "rev-vdW-DF2": 2.09, "RPBE": 2.14, "ωB97M-V": 2.85}, {"member": "none", "note": "Its own record lists a doubt. In one of its states a bare dimer is flat, and the methods disagree on what that costs. The program warned of one of its states in rev-vdW-DF2.", "r²SCAN+rVV10": 2.28, "HSE06-D3(BJ)": 2.25, "rev-vdW-DF2": 2.03, "RPBE": 2.09}], "agreement": {"margin": 0.03, "all methods but RPBE": {"on_each_member's_sign": {"agree": 2, "disagree": 0}, "on_each_pair's_order": {"agree": 1, "disagree": 0}}, "all methods": {"on_each_member's_sign": {"agree": 2, "disagree": 0}, "on_each_pair's_order": {"agree": 1, "disagree": 0}}, "HSE06-D3(BJ) against r²SCAN+rVV10": {"on_each_member's_sign": {"agree": 2, "disagree": 0}, "on_each_pair's_order": {"agree": 1, "disagree": 0}, "mean_difference": -0.025, "mean_absolute_difference_as_percent_of_the_mean_size": 1.1, "mean_absolute_difference_in_changes_between_members_as_percent_of_their_mean_size": 16.7}, "rev-vdW-DF2 against r²SCAN+rVV10": {"on_each_member's_sign": {"agree": 2, "disagree": 0}, "on_each_pair's_order": {"agree": 1, "disagree": 0}, "mean_difference": -0.25, "mean_absolute_difference_as_percent_of_the_mean_size": 10.8, "mean_absolute_difference_in_changes_between_members_as_percent_of_their_mean_size": 0.0}, "RPBE against r²SCAN+rVV10": {"on_each_member's_sign": {"agree": 2, "disagree": 0}, "on_each_pair's_order": {"agree": 1, "disagree": 0}, "mean_difference": -0.195, "mean_absolute_difference_as_percent_of_the_mean_size": 8.4, "mean_absolute_difference_in_changes_between_members_as_percent_of_their_mean_size": 16.7}}}, {"quantity": "the largest rise on the whole way from the reactants to the products, any desorption included, in eV", "methods_and_checks": ["Plane-wave PAW DFT on slabs in the DFT code, with no zero-point terms. A learned potential proposed the structures, r²SCAN+rVV10 converged them, and any other method is a single point on those. This sort of step missed our check against measurements. Against 6 measured barriers to the desorption of H₂ from Si, Ge and diamond, and of HCl and HBr from Ge, with zero-point terms added and the lowest of our mechanisms for each, r²SCAN+rVV10 was off by 0.33 eV on average (15% of their mean size), and too high in 4. On the same structures the error was 0.34 eV (15%) in HSE06-D3(BJ), 0.43 eV (19%) in rev-vdW-DF2, 0.49 eV (21%) in RPBE. Of 8 differences over 0.3 eV between those cases, r²SCAN+rVV10 had the right sign in 8, and was off by 0.63 eV (39%) on average. Most of the references rest on desorption peaks with an assumed prefactor, and are uncertain by about 15%. The largest misses, on diamond, are each for one mechanism. RPBE has no dispersion term, so can put a state that dispersion binds, as it does a large adsorbed molecule, far too high. The methods' agreement is therefore also counted without it."], "members": [{"member": "H", "r²SCAN+rVV10": 2.34, "HSE06-D3(BJ)": 2.32, "rev-vdW-DF2": 2.24, "RPBE": 2.14, "ωB97M-V": 2.85}, {"member": "none", "note": "Its own record lists a doubt. In one of its states a bare dimer is flat, and the methods disagree on what that costs. The program warned of one of its states in rev-vdW-DF2.", "r²SCAN+rVV10": 2.28, "HSE06-D3(BJ)": 2.25, "rev-vdW-DF2": 2.03, "RPBE": 2.09}], "agreement": {"margin": 0.03, "all methods but RPBE": {"on_each_member's_sign": {"agree": 2, "disagree": 0}, "on_each_pair's_order": {"agree": 1, "disagree": 0}}, "all methods": {"on_each_member's_sign": {"agree": 2, "disagree": 0}, "on_each_pair's_order": {"agree": 1, "disagree": 0}}, "HSE06-D3(BJ) against r²SCAN+rVV10": {"on_each_member's_sign": {"agree": 2, "disagree": 0}, "on_each_pair's_order": {"agree": 1, "disagree": 0}, "mean_difference": -0.025, "mean_absolute_difference_as_percent_of_the_mean_size": 1.1, "mean_absolute_difference_in_changes_between_members_as_percent_of_their_mean_size": 16.7}, "rev-vdW-DF2 against r²SCAN+rVV10": {"on_each_member's_sign": {"agree": 2, "disagree": 0}, "on_each_pair's_order": {"agree": 1, "disagree": 0}, "mean_difference": -0.175, "mean_absolute_difference_as_percent_of_the_mean_size": 7.6, "mean_absolute_difference_in_changes_between_members_as_percent_of_their_mean_size": 250.0}, "RPBE against r²SCAN+rVV10": {"on_each_member's_sign": {"agree": 2, "disagree": 0}, "on_each_pair's_order": {"agree": 1, "disagree": 0}, "mean_difference": -0.195, "mean_absolute_difference_as_percent_of_the_mean_size": 8.4, "mean_absolute_difference_in_changes_between_members_as_percent_of_their_mean_size": 16.7}}}, {"quantity": "the reaction energy, in eV", "methods_and_checks": ["Plane-wave PAW DFT on slabs in the DFT code, with no zero-point terms. A learned potential proposed the structures, r²SCAN+rVV10 converged them, and any other method is a single point on those. This sort of step missed our check against measurements. Against 6 measured barriers to the desorption of H₂ from Si, Ge and diamond, and of HCl and HBr from Ge, with zero-point terms added and the lowest of our mechanisms for each, r²SCAN+rVV10 was off by 0.33 eV on average (15% of their mean size), and too high in 4. On the same structures the error was 0.34 eV (15%) in HSE06-D3(BJ), 0.43 eV (19%) in rev-vdW-DF2, 0.49 eV (21%) in RPBE. Of 8 differences over 0.3 eV between those cases, r²SCAN+rVV10 had the right sign in 8, and was off by 0.63 eV (39%) on average. Most of the references rest on desorption peaks with an assumed prefactor, and are uncertain by about 15%. The largest misses, on diamond, are each for one mechanism. RPBE has no dispersion term, so can put a state that dispersion binds, as it does a large adsorbed molecule, far too high. The methods' agreement is therefore also counted without it."], "members": [{"member": "H", "r²SCAN+rVV10": 2.3, "HSE06-D3(BJ)": 2.32, "rev-vdW-DF2": 2.24, "RPBE": 2.09, "ωB97M-V": 2.7}, {"member": "none", "note": "Its own record lists a doubt. In one of its states a bare dimer is flat, and the methods disagree on what that costs.", "r²SCAN+rVV10": 2.03, "HSE06-D3(BJ)": 1.94, "rev-vdW-DF2": 1.6, "RPBE": 1.47}], "agreement": {"margin": 0.03, "all methods but RPBE": {"on_each_member's_sign": {"agree": 2, "disagree": 0}, "on_each_pair's_order": {"agree": 1, "disagree": 0}}, "all methods": {"on_each_member's_sign": {"agree": 2, "disagree": 0}, "on_each_pair's_order": {"agree": 1, "disagree": 0}}, "HSE06-D3(BJ) against r²SCAN+rVV10": {"on_each_member's_sign": {"agree": 2, "disagree": 0}, "on_each_pair's_order": {"agree": 1, "disagree": 0}, "mean_difference": -0.035, "mean_absolute_difference_as_percent_of_the_mean_size": 2.5, "mean_absolute_difference_in_changes_between_members_as_percent_of_their_mean_size": 40.7}, "rev-vdW-DF2 against r²SCAN+rVV10": {"on_each_member's_sign": {"agree": 2, "disagree": 0}, "on_each_pair's_order": {"agree": 1, "disagree": 0}, "mean_difference": -0.245, "mean_absolute_difference_as_percent_of_the_mean_size": 11.3, "mean_absolute_difference_in_changes_between_members_as_percent_of_their_mean_size": 137.0}, "RPBE against r²SCAN+rVV10": {"on_each_member's_sign": {"agree": 2, "disagree": 0}, "on_each_pair's_order": {"agree": 1, "disagree": 0}, "mean_difference": -0.385, "mean_absolute_difference_as_percent_of_the_mean_size": 17.8, "mean_absolute_difference_in_changes_between_members_as_percent_of_their_mean_size": 129.6}}}]}